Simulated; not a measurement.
{"formula": "InSn4Bi", "space_group": "C2/m", "property": "electric field gradients and quadrupole couplings", "method": {"name": "r²SCAN", "program": "dft", "known_error": "In our tests on 74 crystals, 83 quadrupole couplings of various elements lay typically 10% from the measured ones, and within 25% four times in five, though small ones can be far off."}, "notes": ["The gradients are for atoms at rest. Vzz is the tensor's principal value of largest size. A coupling is the size of eQVzz/h, for the isotope's tabulated quadrupole moment Q (Stone, IAEA, INDC(NDS)-0833, 2021, and for Bi arXiv:2503.19488). A site's number counts its element's sites in the structure's order. The gradients are calculated with harder PAW data than usual, which can change the gradients at elements other than Bi by about a tenth.", "Spin–orbit coupling is left out, which can move the gradients at and beside In, Sn and Bi. In our tests it moved some heavy elements' by next to nothing, and Bi's in Bi₂Se₃ by over half.", "The remaining notes are on the crystal's structure and ground state.", "r²SCAN puts grey tin, the reference for Sn, about 0.1 eV per atom too far below white tin, the metal (against the real difference in Mehl et al., arXiv:2010.07168). So a metal's formation energy can be about 0.1 eV too high for each Sn atom, as our fit to measured intermetallics also finds, with a wide scatter. That changes its energy above the hull only where elemental Sn is a competing phase."], "caution": "Some of these results are doubtful; see the notes after them.", "structure": {"cell": {"a": 9.311, "b": 14.98, "c": 5.389, "beta": 112.99}, "sites": [["In", "4i", 0.1013, 0, 0.3111], ["Sn", "4g", 0, 0.202, 0], ["Sn", "4i", 0.3415, 0, 0.0324], ["Sn", "8j", 0.2203, 0.1718, 0.6852], ["Bi", "4h", 0, 0.3664, 0.5]], "relaxed_in": "r²SCAN", "starting_structure": "a calculated one from the Alexandria database"}, "values": {"sites": {"In": {"Vzz_1e21_V_per_m2": 7.79, "asymmetry": 0.7, "isotope": "115In", "quadrupole_coupling_size_MHz": 145, "highest_NQR_line_MHz": 23.2}, "Sn1": {"Vzz_1e21_V_per_m2": 8.6, "asymmetry": 0.58}, "Sn2": {"Vzz_1e21_V_per_m2": null}, "Sn3": {"Vzz_1e21_V_per_m2": 1.97, "asymmetry": 0.92}, "Bi": {"Vzz_1e21_V_per_m2": 13.4, "asymmetry": 0.29, "Vzz_axis": "along b", "isotope": "209Bi", "quadrupole_coupling_size_MHz": 137, "highest_NQR_line_MHz": 22.6}}}, "ground_state": {"method": "r²SCAN", "program": "dft", "energy_above_hull_meV_per_atom": 204, "magnetic_order": "none"}, "notes_on_the_results": {"notes": ["In 10²¹ V/m², Vzz comes out as +1.5 (asymmetry 0.61) at Sn2. That isn't given as a value, since it changes much with the k-points.", "At Bi, a coarser mesh of k-points changes the gradient by 5%.", "By Löwdin's projections, Bi's p orbital along the axis of Vzz holds 0.97 electrons, and the two across it 1.01 each on average. These counts move charge from anions to cations, so they compare only between sites with like neighbours, and to about 0.03 electron. In our tests an imbalance of under 0.2 electron followed the gradient poorly.", "At In, Sn1 and Sn3, a coarser mesh of k-points may change the gradient by up to a quarter, or by 0.04 × 10²¹ V/m² where it is small.", "Where the asymmetry is near 1, Vzz's sign and axis say little.", "The remaining notes are on the crystal's structure and ground state.", "Started from a learned potential's guess instead, DFT relaxes the crystal into another form, with space group C2/m and 28.92 Å³ per atom, which is 41 meV per atom lower, and which the energy above the hull doesn't count."]}, "run_times": {"this_property": ["r²SCAN single point with electric field gradients, 2 runs (12 atoms, 800 eV cutoff): 61 s (280 k-points) and 2.0 min (588 k-points) on 16 vCPUs (AMD EPYC).", "r²SCAN single point (12 atoms, 288 k-points): 23 s on 16 vCPUs (AMD EPYC).", "Together these used 55 vCPU-minutes."]}}